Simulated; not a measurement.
{"formula": "NiGeTe4", "space_group": "P2/m", "property": "relaxed structure and formation energy", "method": {"name": "r²SCAN+rVV10", "program": "dft", "known_error": "On layered crystals in our tests, it missed measured formation enthalpies by 0.08 eV per atom and volumes by 1.9% on average. Its competing phases and elements may have used any of our builds. Put on one zero, their energies agreed within 0.13 meV per atom in nine of ten, but about one magnetic run in fifty ended in another state."}, "notes": ["A learned potential took the relaxation's first steps, and DFT finished it. No distortion of lower symmetry was looked for, except any that an order of spins or orbitals brings, so the crystal may be unstable against one.", "The values with spin–orbit coupling rest on a further run, with no atom moved. All the others leave it out.", "The hull is built from a list of measured and predicted phases of these elements, in the same method. Most of those were relaxed by a learned potential and then loosely by DFT, which in a few left the potential's cell as it was.", "In our tests the cohesive energies of 22 transition metals missed by 0.4 eV per atom on average, and a compound carries its elements' errors in proportion.", "The states at the Fermi level are averaged over about 0.1 eV.", "A label such as Te1 counts that element's sites, in the structure's order.", "The formation energy is relative to ferromagnetic fcc Ni, diamond Ge and trigonal Te.", "Our list of phases has no other structure of this formula, so none was compared."], "values": {"formation_energy_eV_per_atom": -0.058, "energy_above_hull_meV_per_atom": 88, "cohesive_energy_eV_per_atom": 3.22, "band_gap_eV": 0.0, "states_at_fermi_level_per_eV_per_atom": 0.58, "unenhanced_sommerfeld_coefficient_mJ_per_K2_per_mol_of_atoms": 1.36, "density_g_per_cm3": 6.95, "volume_Å3_per_atom": 25.56, "magnetic_order": "none", "formation_energy_with_spin_orbit_eV_per_atom": -0.064, "band_gap_with_spin_orbit_eV": 0.0, "states_at_fermi_level_with_spin_orbit_per_eV_per_atom": 0.5, "dimensions_of_bonding": 2, "is_polar": false, "nearest_neighbours_Å": {"Ni–Te": 2.58, "Ge–Te": 2.78}, "neighbours": {"Ni": "6 Te (2 at 2.58 and 4 at 2.60 Å) [NiTe₆ octahedron, angles 84 to 96°]", "Ge": "6 Te (2 at 2.78 and 4 at 2.79 Å) [GeTe₆ octahedron, angles 84 to 96°]", "Te1": "1 Ni at 2.58 Å and 2 Ge at 2.79 Å", "Te2": "2 Ni at 2.60 Å and 1 Ge at 2.78 Å"}, "shortest_distances_of_other_pairs_Å": {"Ni–Ge": 3.85, "Ni–Ni": 3.87, "Ge–Ge": 3.87}, "lowest_mixture_of_other_formulas": [{"formula": "NiTe2", "space_group": "P-3m1", "share_of_atoms": 0.5, "formation_energy_eV_per_atom": -0.245, "structure_is_from": "the Materials Project"}, {"formula": "GeTe", "space_group": "R-3m", "share_of_atoms": 0.333, "formation_energy_eV_per_atom": -0.069, "structure_is_from": "Alexandria"}, {"formula": "Te", "share_of_atoms": 0.167}], "energy_above_that_mixture_meV_per_atom": 88}, "structure": {"cell": {"a": 6.37, "b": 3.872, "c": 6.654, "beta": 110.89}, "sites": [["Ni", "1a", 0, 0, 0], ["Ge", "1f", 0, 0.5, 0.5], ["Te", "2m", 0.2621, 0, 0.7798], ["Te", "2n", 0.2434, 0.5, 0.2266]], "relaxed_in": "r²SCAN+rVV10", "before_relaxation": {"source": "a calculated one from the Alexandria database", "space_group": "P2/m", "cell": {"a": 6.372, "b": 3.873, "c": 6.803, "beta": 110.61}, "sites": [["Ni", "1a", 0, 0, 0], ["Ge", "1f", 0, 0.5, 0.5], ["Te", "2m", 0.2652, 0, 0.7843], ["Te", "2n", 0.2455, 0.5, 0.2256]]}}, "notes_on_the_results": {"notes": ["Through its 6 Te, Ni shares edges with 2 Ni and 4 Ge. Through its 6 Te, Ge shares edges with 4 Ni and 2 Ge.", "The strongest bonds, judged by their lengths, form layers, and the shortest contact between those is Te–Te at 3.38 Å.", "No lower state came from starting with parallel or opposed spins. The first, coarse run had moments, which died in the relaxation."]}, "run_times": {"relaxation_and_ground_state": ["The learned potential PET-OMat, first guess at the structure, which DFT may not use (6 atoms): 10 s on 4 vCPUs (AMD EPYC).", "r²SCAN+rVV10 single point, 4 runs (6 atoms): from 9 s (240 k-points, light settings) to 12 s (60 k-points, spin-polarised) on 4 vCPUs, summing to 40 s.", "r²SCAN+rVV10 single point, 7 runs (spin-polarised, light settings): from 5 s (6 atoms, 224 k-points) to 29 s (12 atoms, 120 k-points) on 16 vCPUs, summing to 76 s.", "r²SCAN+rVV10 relaxation, 3 runs (6 atoms): from 19 s (560 k-points, 9 steps) to 21 s (240 k-points, spin-polarised, 8 steps) on 16 vCPUs (AMD EPYC), summing to 60 s.", "r²SCAN+rVV10 single point with band energies (6 atoms, 288 k-points, bands at 396 k-points): 10 s on 16 vCPUs (Intel Xeon).", "r²SCAN+rVV10 single point with density of states (6 atoms, 128 k-points, 1,024-point k-mesh for the density of states): 9 s on 16 vCPUs (AMD EPYC).", "r²SCAN+rVV10+SOC single point with density of states (6 atoms, 128 k-points, 1,024-point k-mesh for the density of states): 23 s on 16 vCPUs (AMD EPYC).", "Together these used 51 vCPU-minutes."]}}